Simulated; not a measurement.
{"formula": "YCrTeO6", "space_group": "P-31c", "property": "refractive index and optical absorption", "method": {"name": "r²SCAN+U by independent particles, moved to HSE06's gap, without excitons, local fields, phonons or spin–orbit coupling", "program": "dft", "known_error": "We have no test on magnets, and in our tests on 54 other crystals with direct gaps over 1.2 eV, it missed the refractive index measured below the gap by 3% on average."}, "notes": ["In a magnet one shift for all transitions is crude, and those within an ion's own shell, which colour many such crystals, are missing. If p, d or f levels of Te form a band edge, spin–orbit coupling mixes them, which can brighten a weak or forbidden transition, though not one that parity forbids, and can shrink the spread between polarisations.", "The onsets share the error of HSE06's gap. In our tests on 44 magnetic insulators of 3d metals, HSE06 missed the measured gap, mostly an edge of absorption, by 0.7 eV on average, and was usually too wide.", "The remaining notes are on the crystal's structure and ground state.", "In our tests on oxides, the gap in r²SCAN with a U missed measured ones by 0.5 eV on average, and was about as often too wide as too narrow.", "r²SCAN+U can choose the wrong magnetic order, or give one to a crystal that really has none."], "caution": "Some of these results are doubtful; see the notes after them.", "values": {"refractive_index_at_long_wavelengths": 1.93, "electronic_permittivity": 3.74, "refractive_index_at_589_nm": 1.97, "refractive_index_at_589_nm_by_polarisation": {"across c": 2.0, "along c": 1.9}, "birefringence_at_long_wavelengths": 0.083, "birefringence_at_589_nm": 0.092, "abbe_number": 40, "onset_of_direct_absorption_at_1_per_μm_eV": 4.81, "onset_above_band_gap_eV": 0.29, "onset_of_direct_absorption_at_10_per_μm_eV": 4.98, "direct_absorption_at_589_nm_per_μm": 0, "efficiency_of_an_ideal_solar_cell_0.5_μm_thick_by_direct_absorption_percent": 0.0}, "structure": {"cell": {"a": 5.121, "c": 9.728}, "sites": [["Y", "2b", 0, 0, 0], ["Cr", "2c", "1/3", "2/3", 0.25], ["Te", "2d", "2/3", "1/3", 0.25], ["O", "12i", 0.009, 0.3655, 0.6403]], "relaxed_in": "r²SCAN+U (U = 1 eV on Cr)", "starting_structure": "a calculated one from the Materials Project"}, "ground_state": {"method": "r²SCAN+U", "program": "dft", "energy_above_hull_meV_per_atom": 0, "magnetic_order": "antiferromagnetic"}, "notes_on_the_results": {"notes": ["Every transition is moved up by 1.33 eV, which makes the least direct gap 4.68 eV, as in HSE06. The band gap in HSE06 is 4.52 eV, and without phonons nothing is absorbed between the two.", "The transition across r²SCAN+U's least direct gap is weak: its Kane energy 2|p|²/m is 0.02 eV, as a mean over polarisations (0.03 across c and 0.00 along c). That is summed over the 2 transitions within about 0.03 eV of the lowest. The first transition at that point whose mean Kane energy is 1 eV or more lies 2.15 eV higher.", "Some polarisation reaches 1 per μm at 4.74 eV, and at 4.99 eV all of them do, a spread of 0.25 eV. By axis, it is first reached at 4.78 eV across c and 4.99 eV along c.", "Up to 12 eV, the mean ε₂, smoothed, has peaks of 0.77 at 5.1 eV, 4.2 at 8.5 eV and 5.7 at 11.1 eV.", "The order of its spins splits polarisations that the given structure makes alike, so the spread of the onsets is unsure, and the birefringence may owe something to that order.", "The remaining notes are on the crystal's structure and ground state.", "Learned potentials relaxed some other structures of this formula and put them higher, and DFT didn't calculate them, so one may still be lower."]}, "run_times": {"this_property": ["HSE06 single point with band energies (36 atoms, 18 k-points, bands at 4 k-points, spin-polarised): 15 min on 16 vCPUs (Intel Xeon).", "r²SCAN+U single point with independent-particle optics, 2 runs (36 atoms, 128 k-points, spin-polarised): 67 s (1 k-point for the optics, 94 empty bands) and 74 min (139 empty bands) on 16 vCPUs (AMD EPYC).", "Together these used 24 vCPU-hours."]}}